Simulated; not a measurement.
{"property": "XPS core-level shifts at a defect", "host": "4H-SiC", "formula": "SiC", "space_group": "P6_3mc", "defect": "Pd on a site of Si", "symbol": "Pd_Si(+2)", "charge": 2, "series": ["Core-level shifts of the host's atoms around a guest on a site of Si in 4H-SiC"], "method": "Every value is calculated by DFT, and not measured, in the plane-wave PAW program VASP 6.6.1. The cell has 160 sites, on a lattice from r²SCAN in our DFT code, with one mean-value k-point, a cutoff of 410 eV and the PAW files C, Pd and Si_GW. The start is the lowest state of this charge in an earlier search of many sites, shapes and spins, in r²SCAN and HSE06. Its relaxation is in the meta-GGA r²SCAN, as a closed shell. That state's bonds, charges and core levels are used to choose at most three atoms, within 5.5 Å of the defect. On that structure, r²SCAN, the screened hybrid HSE06 and the GGA PBEsol give each one's binding energy as the difference of two total energies (ΔSCF), without and with a whole core hole. Its electron leaves the cell, the valence electrons relax, and the atoms and the other core electrons are held. The hole has no spin, and there is no spin–orbit coupling. Such an energy holds a constant of the PAW file, so only its shift is given, from a reference in the same supercell. Our own code aligns each cell with the perfect one by its far atoms' core levels, and takes out the potential of a charged defect's images, as Kumagai and Oba's point charges (Phys. Rev. B 89, 195205) in the crystal's calculated static permittivity. Bader charges are from critic2, with the smooth valence density summed in the whole density's basins, so they can differ from all-electron ones. The warm-ups start from neutral atoms' density, which in a charged cell draws a harmless warning from VASP's mixer (BRMIX).", "definitions": "A positive shift is to a higher binding energy. It's that between two peaks of one sample, with one Fermi level, in the limit of few defects. A defect that moves the Fermi level also moves all the peaks together, which isn't counted. A charged defect's own potential is counted, with no screening by free carriers or by a nearby defect of the other sign. The initial-state part is from the Kohn–Sham core level in the ground state, and the screening part is the rest, which is negative where the electrons screen the hole better than at the reference. The final state is the one that an SCF with a closed shell reached, and there are no satellites, widths or intensities. Few atoms lie beside a dilute defect, so a shift doesn't show that its peak could be seen. A small v is a vacancy.", "lab_check": "This method missed its lab check, whose mark was a mean miss of 25%. On 36 shifts of a host's atom with one or two known bonds changed, r²SCAN's mean miss was 0.63 eV, or 56% of the measured shifts' mean size (59% in HSE06 and 52% in PBEsol). Of the 34 that were measured at 0.3 eV or more, it gave 33 the right sign and 1 almost no shift, but it gave the smaller shift of Si–H in silicon the wrong sign. All are lines of O, C, Si, Ge or As, so no metal's line was checked, and none was measured at a lone defect in a bulk crystal. They are of the same bond at a surface, at an interface or in a film, where its strain, screening and charge differ. Our shift was too large in 13 of the 14 where our defect was charged (mostly O–H), and too small in 15 of the 22 where it was neutral. On 6 shifts between two forms of a guest, mostly in heavily doped or implanted samples, r²SCAN's mean miss was 2.55 eV (89%), with every sign right. Most of that miss is from two shifts in SiO₂ between forms of opposite charge, which it made about 2.5 times too large.", "known_error": "In our tests in r²SCAN, a cell about twice as large moved 35 shifts at 16 charged defects by a mean 0.02 eV (1.5% of their mean size) and at most 0.08, and 12 shifts at 6 neutral ones by a mean 0.04 eV (6%) and at most 0.15, at a deep defect in silicon. A cutoff of 600 eV with harder PAW files for the light elements moved 20 shifts by a mean 0.01 eV (0.7%). Like atoms' core levels in the perfect cells differ by up to 0.04 eV, and mostly by under 0.01, so a shift of under 0.1 eV means little. Searching 47 defects again, with three times the random moves, found a state that was over 0.1 eV lower at 5 of their 154 stable charges (3%), all in oxides.", "notes": ["Pd's own line isn't given, as this defect is the reference for Pd's other forms in this crystal.", "In our tests on a few gas molecules, the frozen core of this PAW file for Si made Si 2p shifts about 10% larger than all-electron ΔSCF's in PySCF with bonds to F or Cl, and about 20% with bonds to O."], "lines": [{"line": "C 1s", "atom": "C2", "which": "the C whose bonds the defect changes most, or one of several such, which is on or near a site of its own, 2.0 Å from the nearest part of the defect", "neighbours_in_r²SCAN": "3 Si at 1.90 Å and 1 Pd at 2.02 Å", "Bader_charge_in_r²SCAN_e": -1.98, "against": "the line of C on the same kind of site in the perfect crystal", "note": "With the hole the lowest empty level lies only 0.12 eV in r²SCAN above the highest filled one, at this k-point, and the far atoms feel only part of the charge that they do of a hole in the perfect crystal (51% in r²SCAN and 55% in HSE06). So some charge may have fallen towards that hole, or another final state may lie close by, and this shift is less sure.", "shift_eV": {"r²SCAN": 1.45, "HSE06": 1.72}, "shift_from_the_mean_line_of_all_its_sites_eV": {"r²SCAN": 1.47, "HSE06": 1.74}, "no_value": {"PBEsol": "With the core hole, the far atoms feel about half of the usual charge or less, by a rough test of ours. So unless a filled defect level is only polarised, the valence band may have given the defect much of an electron, leaving a hole spread over the cell, whose energy this cell can't give."}, "agreement_between_methods": "The two methods agree on the sign. They span 0.27 eV, or 17% of their mean size.", "parts_in_r²SCAN_eV": {"initial_state": 2.2, "screening": -0.75}, "alignment_and_images_included_in_r²SCAN_eV": 0.66, "reference_sites_in_r²SCAN": [{"share": 0.5, "neighbours": "4 Si at 1.88 to 1.90 Å", "Bader_charge_e": -2.73, "shift_from_the_mean_eV": -0.03}, {"is_this_atom's": true, "share": 0.5, "neighbours": "4 Si at 1.89 Å", "Bader_charge_e": -2.73, "shift_from_the_mean_eV": 0.03}]}, {"line": "Si 2p", "atom": "Si12", "which": "of the Si at and around the defect, the one with the largest initial-state shift, which is on or near a site of its own, 3.1 Å from the nearest part of the defect", "neighbours_in_r²SCAN": "4 C at 1.87 to 1.90 Å", "Bader_charge_in_r²SCAN_e": 2.72, "against": "the line of Si on the same kind of site in the perfect crystal", "shift_eV": {"r²SCAN": 0.74, "HSE06": 0.79, "PBEsol": 0.71}, "shift_from_the_mean_line_of_all_its_sites_eV": {"r²SCAN": 0.76, "HSE06": 0.81, "PBEsol": 0.73}, "agreement_between_methods": "The three methods agree on the sign. They span 0.08 eV, or 11% of their mean size.", "parts_in_r²SCAN_eV": {"initial_state": 0.8, "screening": -0.06}, "alignment_and_images_included_in_r²SCAN_eV": 0.63, "reference_sites_in_r²SCAN": [{"share": 0.5, "neighbours": "4 C at 1.88 to 1.89 Å", "Bader_charge_e": 2.74, "shift_from_the_mean_eV": -0.02}, {"is_this_atom's": true, "share": 0.5, "neighbours": "4 C at 1.89 to 1.90 Å", "Bader_charge_e": 2.73, "shift_from_the_mean_eV": 0.02}]}], "structure_in_r²SCAN": {"shape": "One Pd lies on a 4-fold site of Si, with 4 C at 2.02 to 2.04 Å. The site of Si that holds Pd is of kind 2 of 2, which has 4 C at 1.89 to 1.90 Å in the perfect crystal.", "largest_force_eV_per_Å": 0.01, "triplet_above_the_closed_shell_at_this_structure_and_k_point_eV": 0.93, "nearest_and_most_shifted_atoms": {"columns": "atom, x, y and z (Å from the defect's middle), Bader charge (e), and initial-state shift (eV; C 1s and Si 2p) from its own site in the perfect crystal, or for one of the defect's own atoms from its reference", "rows": ["Pd1 0.000 0.000 0.000 +0.44 –", "C2 -1.649 0.962 -0.653 -1.98 +2.20", "C3 0.004 -1.913 -0.653 -1.99 +2.16", "C4 1.658 0.959 -0.655 -1.99 +2.12", "C5 0.003 0.000 2.038 -1.99 +2.14", "Si6 -1.536 0.892 -2.553 +2.74 +0.79", "Si7 0.004 -1.779 -2.553 +2.74 +0.78", "Si8 1.544 0.891 -2.551 +2.74 +0.77", "Si9 1.586 -2.686 0.050 +2.72 +0.80", "Si10 -3.120 -0.021 0.047 +2.72 +0.79", "Si11 -1.580 -2.691 0.048 +2.72 +0.77", "Si12 -1.532 2.722 0.050 +2.72 +0.80", "Si13 1.542 2.717 0.047 +2.73 +0.77", "Si14 3.125 -0.019 0.047 +2.72 +0.78", "Si15 -1.578 0.915 2.559 +2.74 +0.79", "Si16 0.002 -1.824 2.560 +2.74 +0.77", "C17 -3.086 3.562 -0.609 -2.68 +0.79"]}, "primitive_cell_Å": ["3.0779 0.0000 0.0000", "-1.5390 2.6655 0.0000", "0.0000 0.0000 10.0772"], "supercell_matrix": [[0, 4, 0], [2, -1, -1], [-5, -2, 0]], "nearest_image_Å": 12.3}, "run_times": ["r²SCAN relaxation in VASP, with core levels and a triplet's single point (160 atoms): 561 s on 16 vCPUs (AMD EPYC).", "r²SCAN relaxation of the perfect cell in VASP, with core levels and Bader charges (160 atoms): 369 s on 16 vCPUs (AMD EPYC).", "r²SCAN single point in VASP, and its Bader charges in critic2, 2 runs (160 atoms): 180 to 228 s each on 16 vCPUs (AMD EPYC).", "r²SCAN single points without a core hole and with each, in VASP, from a semilocal warm-up, 3 runs (160 atoms): 364 to 752 s each on 16 vCPUs (AMD EPYC).", "HSE06 single point without a core hole, in VASP, from a semilocal warm-up, 2 runs (160 atoms): 651 to 655 s each on 16 vCPUs (AMD EPYC).", "HSE06 single point with a core hole, in VASP, from a semilocal warm-up, 6 runs (160 atoms): 397 to 755 s each on 16 vCPUs (AMD EPYC, Intel Xeon).", "PBEsol single points without a core hole and with each, in VASP, from a semilocal warm-up, 3 runs (160 atoms): 191 to 249 s each on 16 vCPUs (AMD EPYC, Intel Xeon).", "PBEsol single point without a core hole, in VASP, from a semilocal warm-up (160 atoms): 72 s on 16 vCPUs (AMD EPYC)."]}